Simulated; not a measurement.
{"material": "amorphous SiO₂/largely crystalline HfO₂ with an oxide layer of 75% La and 25% Ba", "family": "dipole layers between amorphous silica and largely crystalline hafnia", "design": {"dopant": "La", "codopant": "Ba", "share": 25}, "added_cations_1e14_per_cm2": {"Ba": 1.81, "La": 5.44}, "method": "Learned potentials made this structure. NEP89 quenched the two films, and PET-MAD relaxed them, and then, with every mass set to 25 u, melted the middle of the stack at 5000 K, held it at 3200 K for 4.5 ps, cooled it to 1400 K in 9 ps and then to 100 K, and relaxed it. r²SCAN at 500 eV (PAW, Γ point, dipole correction) then relaxed it for up to 12 steps, towards 0.12 eV/Å. Atoms tagged 0 stayed where the potentials put them, and those tagged 2 moved as one body. The undoped stacks' and crystalline oxides' values were calculated beforehand in the DFT code, with the same PAW files. A threshold shift is the vacuum step of a blank, which is the same stack with a layer of HfO₂, less this stack's.", "check_against_measurements": "This method missed its check: for six elements, differences between mean shifts were 0.32 V off, where 0.25 was allowed and predicting no change gives 0.44. That supports a large change's direction, and not its size. The other quantities are unchecked. No measured shift was compared for Ba.", "limits": "There is no silicon channel, gate metal or fixed charge, and the layer was put at the interface by hand. The potentials have no explicit long-range electrostatics. PET-MAD's energies favour large dipoles more than r²SCAN's do, so it probably exaggerates differences between layers. The slab's free faces can set its gap. The melt's height is fixed by an assumed volume for each oxide, which the added thickness mostly repeats.", "note": "This is one small glass. Its step scatters from glass to glass by 0.6 to 1.2 V, depending on the layer, so only the mean of many is a prediction. A state's shares are as the DFT code divides it among the atoms, and another division would give other shares.", "zero_of_the_shifts": "The blank only adds HfO₂ to HfO₂, which should shift nothing, yet its vacuum step lies 0.26 ± 0.05 V from that of the stack with no layer, for an unknown cause. So the zero of these shifts is unsure by about that much, and those from the blank were mostly more negative than the measured ones.", "threshold_shift_of_all_cells_V": {"mean": -0.888, "standard_error": 0.074, "cells": 128, "mean_from_the_stack_with_no_layer": -0.624}, "r2SCAN": {"vacuum_step_hafnia_less_silica_eV": -0.709, "slab_gap_eV": 3.903, "highest_filled_state_shares": {"O": 0.93, "Si": 0.01, "Hf": 0.01, "La": 0.05, "Ba": 0.0}, "lowest_empty_state_shares": {"O": 0.44, "Si": 0.0, "Hf": 0.49, "La": 0.07, "Ba": 0.0}, "threshold_shift_V": -0.986, "largest_force_left_eV_per_angstrom": 0.1, "dopants": {"Ba": {"effective_coordination_number": 5.31, "oxygen_bond_angstrom": 2.724, "share_of_its_oxygens_on_Si": 0.6, "share_of_its_oxygens_on_Hf": 0.4}, "La": {"effective_coordination_number": 5.61, "oxygen_bond_angstrom": 2.446, "share_of_its_oxygens_on_Si": 0.32, "share_of_its_oxygens_on_Hf": 0.68}}, "Si_O_Si_bridges": 42, "oxygens_on_one_Si": 12, "O_O_bonds": 0}, "structure_from_the_learned_potentials": {"cell_angstrom": [10.5, 10.5, 30.0], "elements": "O O O O O Si Si O O O O O O O Si O O Si O O O Si Si Si Si O O Si O O O Si O Si O O O O O O O Si O O O Si O Si O O Si Si O O Si O Si O O Si Si O O O Si O Si O O Si O Si O O O O Hf Hf O Hf Hf O O O O O O O O Hf O O Hf Hf O Hf O Hf Hf O O O Hf O Hf Hf O Hf O Hf O O O O Hf O Hf Hf O Hf O Hf O Hf O O O O O O O O O O O O O O O Hf Hf Hf O O La O La O Ba O O La O La O O O O Ba La O La O", "tags": "0001000011000001111000010111010011111001001001101011111011010011100111102112122122111112222121222111112112221121221212221112111222121122212121121111111111111111111", "positions_angstrom": [[8.595, 2.858, 5.441], [7.49, 2.323, 7.751], [4.572, 2.184, 8.036], [5.197, 6.631, 13.541], [8.938, 7.068, 8.692], [7.246, 3.088, 6.342], [4.482, 1.883, 6.446], [7.182, 4.684, 6.625], [8.78, 3.919, 12.346], [2.82, 1.233, 9.528], [0.291, 10.341, 8.105], [3.583, 8.041, 5.989], [9.866, 8.601, 6.399], [5.073, 6.066, 6.553], [10.054, 2.414, 6.043], [0.608, 5.455, 13.105], [3.068, 5.782, 12.35], [3.841, 2.559, 9.466], [4.613, 3.99, 13.788], [5.875, 2.416, 5.762], [7.478, 7.368, 6.591], [3.532, 6.531, 6.593], [8.811, 2.454, 8.673], [5.046, 8.282, 13.734], [6.568, 6.095, 7.128], [9.07, 3.807, 9.558], [2.13, 9.581, 10.681], [5.391, 2.565, 14.119], [2.935, 6.519, 8.114], [3.47, 4.141, 9.744], [10.207, 0.818, 5.705], [3.209, 9.513, 6.577], [3.162, 5.843, 15.028], [0.739, 9.169, 11.44], [7.51, 6.064, 20.194], [6.246, 2.361, 15.481], [9.012, 1.146, 9.608], [2.65, 5.409, 5.779], [6.499, 6.269, 8.749], [4.674, 2.143, 10.834], [4.184, 0.282, 6.201], [2.167, 3.931, 6.32], [1.435, 5.726, 10.292], [8.343, 9.506, 8.218], [10.048, 2.59, 7.653], [7.627, 6.921, 9.703], [6.947, 3.206, 10.546], [9.527, 10.202, 9.115], [7.943, 5.84, 10.874], [0.786, 3.398, 5.617], [3.995, 5.524, 13.685], [2.402, 1.552, 16.935], [9.994, 9.3, 10.376], [4.674, 9.729, 10.164], [1.506, 6.089, 11.943], [2.064, 4.099, 7.955], [3.192, 10.121, 9.593], [4.435, 1.28, 14.04], [1.741, 9.798, 5.981], [8.23, 4.182, 10.9], [8.673, 8.107, 7.423], [3.147, 9.31, 8.179], [0.969, 7.643, 11.928], [5.82, 8.95, 12.462], [6.057, 9.475, 10.965], [3.262, 2.797, 5.916], [2.335, 5.307, 9.025], [7.043, 8.317, 10.326], [6.74, 0.468, 11.05], [6.204, 2.0, 11.307], [0.493, 10.123, 12.695], [0.245, 10.005, 6.515], [3.917, 2.737, 24.492], [2.798, 9.92, 20.479], [4.666, 4.474, 18.588], [1.475, 2.736, 24.553], [9.254, 0.717, 20.489], [2.624, 4.486, 24.127], [9.125, 7.985, 22.538], [1.244, 9.758, 19.142], [0.036, 6.235, 23.028], [9.165, 9.741, 24.489], [2.628, 0.648, 18.303], [2.188, 7.76, 19.328], [9.242, 4.337, 15.475], [5.235, 9.91, 20.878], [9.908, 4.542, 18.561], [9.165, 2.74, 24.491], [6.723, 2.738, 24.546], [2.623, 0.986, 24.126], [6.404, 0.988, 22.728], [8.061, 9.404, 20.301], [7.87, 4.487, 24.12], [3.763, 4.4, 20.345], [1.475, 9.734, 24.551], [0.038, 2.737, 23.023], [9.127, 0.994, 22.535], [0.761, 3.044, 19.222], [3.917, 1.089, 20.212], [7.539, 1.361, 19.875], [5.223, 1.087, 18.561], [3.777, 2.385, 16.651], [2.624, 7.984, 24.129], [5.095, 2.83, 20.882], [9.057, 8.522, 16.951], [5.286, 6.238, 23.018], [6.4, 4.488, 22.729], [7.871, 7.987, 24.121], [5.36, 8.37, 18.89], [5.59, 3.209, 17.343], [3.877, 0.988, 22.541], [0.093, 1.029, 19.026], [6.724, 6.238, 24.544], [3.917, 9.74, 24.498], [8.755, 7.491, 20.534], [3.875, 7.992, 22.542], [3.968, 8.177, 20.342], [7.874, 0.988, 24.118], [1.152, 0.987, 22.737], [0.039, 9.735, 23.022], [10.404, 6.36, 20.888], [0.767, 6.33, 18.87], [6.297, 4.847, 16.412], [5.286, 2.737, 23.02], [2.532, 2.562, 20.243], [3.651, 8.499, 16.703], [1.93, 4.803, 19.504], [1.15, 4.488, 22.741], [1.477, 6.235, 24.559], [3.92, 6.238, 24.495], [7.492, 9.748, 17.391], [6.725, 9.738, 24.546], [4.529, 6.252, 20.83], [0.059, 9.635, 20.853], [9.122, 4.494, 22.536], [3.873, 4.492, 22.539], [9.165, 6.237, 24.5], [10.034, 2.711, 20.849], [1.152, 7.982, 22.74], [6.576, 10.127, 19.164], [5.286, 9.739, 23.023], [8.334, 4.869, 17.106], [7.425, 3.394, 18.183], [6.402, 7.989, 22.73], [2.319, 0.943, 13.275], [5.927, 8.544, 15.076], [4.748, 10.378, 16.067], [2.278, 0.472, 15.715], [8.647, 6.38, 13.664], [9.661, 7.642, 18.759], [0.484, 9.268, 17.343], [5.346, 6.941, 16.944], [7.93, 6.814, 16.892], [1.707, 8.249, 15.542], [1.255, 2.682, 17.215], [1.054, 2.53, 14.03], [3.581, 8.945, 13.897], [9.72, 8.238, 15.149], [9.039, 2.055, 13.961], [7.74, 3.866, 20.467], [0.946, 6.309, 16.89], [1.189, 4.416, 15.322], [6.45, 2.307, 12.884]]}, "structure_after_r2SCAN": {"cell_angstrom": [10.5, 10.5, 30.0], "elements": "O O O O O Si Si O O O O O O O Si O O Si O O O Si Si Si Si O O Si O O O Si O Si O O O O O O O Si O O O Si O Si O O Si Si O O Si O Si O O Si Si O O O Si O Si O O Si O Si O O O O Hf Hf O Hf Hf O O O O O O O O Hf O O Hf Hf O Hf O Hf Hf O O O Hf O Hf Hf O Hf O Hf O O O O Hf O Hf Hf O Hf O Hf O Hf O O O O O O O O O O O O O O O Hf Hf Hf O O La O La O Ba O O La O La O O O O Ba La O La O", "tags": "0001000011000001111000010111010011111001001001101011111011010011100111102112122122111112222121222111112112221121221212221112111222121122212121121111111111111111111", "positions_angstrom": [[8.595, 2.858, 5.441], [7.49, 2.323, 7.751], [4.572, 2.184, 8.036], [5.01, 6.625, 13.19], [8.938, 7.068, 8.692], [7.246, 3.088, 6.342], [4.482, 1.883, 6.446], [7.182, 4.684, 6.625], [8.631, 3.862, 12.353], [2.782, 1.291, 9.458], [0.291, 10.341, 8.105], [3.583, 8.041, 5.989], [9.866, 8.601, 6.399], [5.073, 6.066, 6.553], [10.054, 2.414, 6.043], [0.296, 5.639, 12.949], [2.826, 5.55, 12.29], [3.828, 2.588, 9.441], [4.597, 3.948, 13.5], [5.875, 2.416, 5.762], [7.478, 7.368, 6.591], [3.532, 6.531, 6.593], [8.811, 2.454, 8.673], [4.836, 8.265, 13.509], [6.568, 6.095, 7.128], [9.066, 3.79, 9.576], [2.069, 9.753, 10.636], [5.263, 2.505, 13.922], [2.935, 6.519, 8.114], [3.472, 4.171, 9.742], [10.207, 0.818, 5.705], [3.209, 9.513, 6.577], [3.19, 5.738, 14.916], [0.758, 9.196, 11.417], [7.195, 6.234, 19.738], [6.032, 2.334, 15.328], [9.028, 1.15, 9.601], [2.65, 5.409, 5.779], [6.499, 6.269, 8.749], [4.641, 2.13, 10.795], [4.184, 0.282, 6.201], [2.167, 3.931, 6.32], [1.316, 5.683, 10.201], [8.343, 9.506, 8.218], [10.048, 2.59, 7.653], [7.624, 6.918, 9.697], [6.883, 3.217, 10.465], [9.527, 10.202, 9.115], [7.919, 5.824, 10.851], [0.786, 3.398, 5.617], [3.912, 5.444, 13.509], [2.074, 1.701, 16.546], [9.977, 9.326, 10.398], [4.637, 9.746, 10.13], [1.347, 6.082, 11.838], [2.064, 4.099, 7.955], [3.176, 10.178, 9.561], [4.247, 1.274, 13.8], [1.741, 9.798, 5.981], [8.178, 4.16, 10.89], [8.673, 8.107, 7.423], [3.147, 9.31, 8.179], [1.115, 7.684, 11.773], [5.808, 8.985, 12.402], [6.038, 9.484, 10.898], [3.262, 2.797, 5.916], [2.335, 5.307, 9.025], [7.022, 8.314, 10.282], [6.736, 0.464, 10.885], [6.192, 1.972, 11.21], [0.546, 10.062, 12.744], [0.245, 10.005, 6.515], [3.54, 2.91, 24.113], [2.413, 10.1, 20.099], [4.31, 4.653, 18.198], [1.098, 2.909, 24.174], [8.905, 0.879, 20.114], [2.247, 4.658, 23.748], [8.748, 8.158, 22.159], [0.867, 9.91, 18.731], [-0.341, 6.408, 22.649], [8.788, 9.913, 24.11], [2.294, 0.774, 17.901], [1.833, 7.932, 18.948], [8.961, 4.453, 15.289], [4.868, 10.081, 20.508], [9.593, 4.716, 18.233], [8.788, 2.913, 24.112], [6.346, 2.91, 24.167], [2.246, 1.158, 23.747], [6.027, 1.161, 22.348], [7.707, 9.566, 19.918], [7.493, 4.66, 23.741], [3.406, 4.579, 19.959], [1.098, 9.907, 24.172], [-0.339, 2.91, 22.643], [8.75, 1.166, 22.156], [0.412, 3.208, 18.858], [3.544, 1.257, 19.845], [7.171, 1.521, 19.564], [4.878, 1.29, 18.206], [3.432, 2.555, 16.278], [2.247, 8.157, 23.749], [4.728, 3.009, 20.505], [8.638, 8.692, 16.588], [4.909, 6.411, 22.639], [6.023, 4.661, 22.35], [7.494, 8.159, 23.741], [4.918, 8.628, 18.443], [5.257, 3.284, 17.042], [3.5, 1.161, 22.162], [-0.259, 1.197, 18.656], [6.347, 6.411, 24.165], [3.54, 9.913, 24.119], [8.426, 7.662, 20.142], [3.498, 8.164, 22.162], [3.59, 8.374, 19.952], [7.496, 1.161, 23.739], [0.775, 1.159, 22.358], [-0.338, 9.908, 22.643], [10.058, 6.534, 20.514], [0.421, 6.499, 18.482], [5.996, 4.914, 16.067], [4.909, 2.91, 22.64], [2.173, 2.731, 19.862], [3.142, 8.562, 16.323], [1.607, 4.974, 19.084], [0.773, 4.661, 22.362], [1.1, 6.408, 24.18], [3.543, 6.411, 24.116], [7.14, 9.981, 17.044], [6.348, 9.911, 24.167], [4.16, 6.437, 20.426], [-0.305, 9.795, 20.47], [8.744, 4.666, 22.157], [3.496, 4.664, 22.159], [8.788, 6.41, 24.121], [9.683, 2.871, 20.48], [0.775, 8.155, 22.36], [6.222, 10.315, 18.82], [4.909, 9.911, 22.644], [7.973, 5.017, 16.846], [7.075, 3.534, 17.911], [6.025, 8.161, 22.35], [2.148, 1.277, 12.902], [5.583, 8.444, 14.942], [4.389, 10.346, 15.855], [1.952, 0.62, 15.325], [8.158, 6.418, 13.591], [9.371, 7.874, 18.398], [0.05, 9.537, 16.912], [4.769, 6.874, 16.682], [7.608, 6.948, 16.575], [1.246, 8.614, 15.035], [0.898, 2.8, 16.849], [0.858, 2.743, 13.77], [3.379, 8.918, 13.542], [9.238, 8.467, 14.763], [8.859, 2.084, 14.119], [7.372, 4.015, 20.146], [0.592, 6.556, 16.506], [0.95, 4.648, 15.076], [6.418, 2.181, 12.797]]}, "run_times": ["melt and quench of 2 cells with the learned potential PET-MAD, 64 runs (163 atoms): 2,052 to 6,384 s each on 4 vCPUs (AMD EPYC, Intel Xeon).", "r²SCAN relaxation, 128 runs (163 atoms): 150 to 1,364 s each on 16 vCPUs (AMD EPYC, Intel Xeon).", "HSE06 single point, 4 runs (163 atoms): 572 to 714 s each on 16 vCPUs (AMD EPYC)."]}